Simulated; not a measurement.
{"formula": "Ti2Ta4Nb5", "space_group": "P-1", "property": "orbital make-up of the electronic states", "method": {"name": "r²SCAN, with Löwdin's projections of the states", "program": "our DFT code", "known_error": "In our tests on 61 crystals, our DFT code and VASP agreed within 0.05 eV on a centre and 1 point on a share nine times in ten, but another choice of orbitals often changes a share by 10 to 60% of itself, and typically moves a centre by 0.1 eV, or by 0.3 for an early metal's d and 0.7 for a metal's p."}, "notes": ["Our DFT code projects the states on free atoms' orbitals, made orthogonal by Löwdin's method, and our own script averages over energy, so counts and shares are approximate.", "A shell's centre is the mean energy of the middle 80% of its filled states, over all its element's atoms, and its marks are the means around their 10% and 90% points. Its count includes its share of the bonds, so a formally empty shell has one too.", "Energies are from the Fermi level, and states are counted down to −17 eV. A shell may have gaps between its marks, so its centre is a mean and needn't be a level. Weight in a distant band can pull a mark far out, and the centre too.", "Densities of states are of both spins, and are converged to about 5%, except beside narrow peaks and in dips. Those at the Fermi level are averaged over about 0.1 eV, so beside a steep edge they take in its tail.", "The rest of the states lies in shells that aren't named, such as most elements' outer s, or in no orbital, as between the atoms. Most metals' empty p shells aren't projected on, so their neighbours' counts and shares take in part of that weight.", "These states are calculated without spin–orbit coupling, which would split Ta 5d."], "values": {"filled_shells": {"Ti 3d": {"electrons_per_atom": 2.8, "centre_eV": -1.25, "lower_mark_eV": -3.0, "upper_mark_eV": -0.2}, "Ta 5d": {"electrons_per_atom": 4.0, "centre_eV": -1.67, "lower_mark_eV": -3.4, "upper_mark_eV": -0.3}, "Nb 4d": {"electrons_per_atom": 4.3, "centre_eV": -1.65, "lower_mark_eV": -3.4, "upper_mark_eV": -0.3}}, "states_at_the_fermi_level_per_eV_per_atom": 1.36, "mean_states_per_eV_per_atom_in_ranges_from_the_fermi_level": {"−1.5 to 0 eV": 1.55, "−0.3 to 0 eV": 1.51, "0 to 0.3 eV": 1.23, "0 to 1.5 eV": 0.75}, "shares_at_the_fermi_level_percent": {"Nb 4d": 35, "Ta 5d": 29, "Ti 3d": 20, "the rest": 16}, "states_at_the_fermi_level_per_eV_per_atom_of_its_element": {"Ti 3d": 1.53, "Ta 5d": 1.07, "Nb 4d": 1.05}}, "structure": {"cell": {"a": 2.836, "b": 7.192, "c": 9.775, "alpha": 92.99, "beta": 95.62, "gamma": 97.42}, "sites": [["Ti", "2i", 0.3874, 0.2755, 0.8177], ["Ta", "2i", 0.1142, 0.8188, 0.4521], ["Ta", "2i", 0.1591, 0.6354, 0.9096], ["Nb", "1a", 0, 0, 0], ["Nb", "2i", 0.2821, 0.4543, 0.3642], ["Nb", "2i", 0.4326, 0.0907, 0.2717]], "relaxed_in": "r²SCAN", "starting_structure": "a calculated one from the Alexandria database"}, "ground_state": {"method": "r²SCAN", "program": "our DFT code", "energy_above_hull_meV_per_atom": 24, "magnetic_order": "none"}, "notes_on_the_results": {"notes": ["Within 1.5 eV of the Fermi level the density of states, per eV and atom and averaged over about 0.1 eV, is highest (1.84) at −1.40 eV. It stays above half of that from −1.63 to +0.62 eV, which reaches beyond those 1.5 eV. Within 1.5 eV of the Fermi level it is lowest (0.39) at +1.35 eV."]}, "run_times": {"this_property": ["Our DFT code, r²SCAN single point with density of states (11 atoms, 260 k-points, 1,449-point k-mesh for the density of states): 73 s on 16 vCPUs (AMD EPYC)."]}}